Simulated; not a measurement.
{"formula": "YCoAsH", "space_group": "P4/nmm", "property": "relaxed structure and formation energy", "method": {"name": "r²SCAN", "program": "dft", "known_error": "On magnetic metals in our tests, it missed measured formation enthalpies by 0.08 eV per atom and volumes by 2% on average. Its competing phases and elements may have used any of our builds. Put on one zero, their energies agreed within 0.13 meV per atom in nine of ten, but about one magnetic run in fifty ended in another state."}, "notes": ["A learned potential took the relaxation's first steps, and DFT finished it. No distortion of lower symmetry was looked for, except any that an order of spins or orbitals brings, so the crystal may be unstable against one.", "The hull is built from a list of measured and predicted phases of these elements, in the same method. Most of those were relaxed by a learned potential and then loosely by DFT, which in a few left the potential's cell as it was.", "In our tests the cohesive energies of 22 transition metals missed by 0.4 eV per atom on average, and a compound carries its elements' errors in proportion.", "The states at the Fermi level are averaged over about 0.1 eV.", "The formation energy leaves out zero-point energy, which matters with so much hydrogen.", "Our list of phases has no other structure of this formula, so none was compared.", "r²SCAN can give a metal moments that are too large, or that the real one lacks, and can choose the wrong order.", "r²SCAN puts the magnetic metals Cr, Fe and Co too low in energy beside many of their compounds, so this crystal's energy above the hull may be too high."], "caution": "Some of these results are doubtful; see the notes after them.", "structure": {"origin_choice": 2, "cell": {"a": 3.915, "c": 7.261}, "sites": [["Y", "2c", 0.25, 0.25, 0.3315], ["Co", "2a", 0.75, 0.25, 0], ["As", "2c", 0.25, 0.25, 0.8272], ["H", "2b", 0.75, 0.25, 0.5]], "relaxed_in": "r²SCAN", "before_relaxation": {"source": "a calculated one, made by putting other elements into a structure from the Materials Project or the Crystallography Open Database and relaxing it with the learned potential PET-OMat", "space_group": "P4/nmm", "origin_choice": 2, "cell": {"a": 3.915, "c": 7.26}, "sites": [["Y", "2c", 0.25, 0.25, 0.3332], ["Co", "2a", 0.75, 0.25, 0], ["As", "2c", 0.25, 0.25, 0.822], ["H", "2b", 0.75, 0.25, 0.5]]}}, "values": {"formation_energy_eV_per_atom": -0.835, "energy_above_hull_meV_per_atom": 73, "cohesive_energy_eV_per_atom": 4.35, "band_gap_eV": 0.0, "states_at_fermi_level_per_eV_per_atom": 0.43, "unenhanced_sommerfeld_coefficient_mJ_per_K2_per_mol_of_atoms": 1.01, "density_g_per_cm3": 6.68, "volume_Å3_per_atom": 13.91, "magnetic_order": "ferromagnetic", "kind_of_order_is_decided_in_this_method": false, "net_moment_μB_per_formula_unit": 0.8, "dimensions_of_bonding": 3, "is_polar": false, "nearest_neighbours_Å": {"Y–H": 2.31, "Co–As": 2.33}, "neighbours": {"Y": "4 H at 2.31 Å, 4 As at 3.00 Å, 4 Co at 3.10 Å and 4 Y at 3.69 Å [2 more As at 3.60 to 3.66 Å]", "Co": "4 As at 2.33 Å, 4 Co at 2.77 Å and 4 Y at 3.10 Å [CoAs₄ tetrahedron, angles 107 to 115°]", "As": "4 Co at 2.33 Å and 4 Y at 3.00 Å", "H": "4 Y at 2.31 Å"}, "lowest_mixture_of_other_formulas": [{"formula": "YAs", "space_group": "Fm-3m", "share_of_atoms": 0.417, "formation_energy_eV_per_atom": -1.816, "structure_is_from": "the Materials Project"}, {"formula": "YCoH6", "space_group": "R-3m", "share_of_atoms": 0.333, "formation_energy_eV_per_atom": -0.405, "structure_is_from": "Alexandria"}, {"formula": "Co", "share_of_atoms": 0.188}, {"formula": "CoAs2", "space_group": "P2_1/c", "share_of_atoms": 0.062, "formation_energy_eV_per_atom": -0.277, "structure_is_from": "the Materials Project"}], "energy_above_that_mixture_meV_per_atom": 73}, "notes_on_the_results": {"notes": ["Through its 4 As and 4 H, Y shares faces with 4 Y, edges with 4 Y and 4 Co, and corners with 4 Y and 8 Co. Through its 4 As, Co shares edges with 4 Y and 4 Co, and corners with 8 Y and 4 Co (Co–As–Co 115°).", "The formation energy is relative to hcp Y (ferromagnetic in r²SCAN, unlike the real metal; the moments lower that metal by about 40 meV per Y atom), ferromagnetic fcc Co (lower in r²SCAN than its usual form), black As (not its usual form) and H₂ molecules.", "The magnetic order is undecided, since the lowest states are too close to rank with confidence."]}, "run_times": {"relaxation_and_ground_state": ["r²SCAN single point, 11 runs: from 8 s (8 atoms, 294 k-points, light settings) to 47 s (8 atoms, 810 k-points, spin-polarised) on 4 vCPUs (Intel Xeon), summing to 4.2 min.", "r²SCAN single point, 8 runs (spin-polarised): from 11 s (16 atoms, 147 k-points, light settings) to 91 s (32 atoms, 256 k-points) on 16 vCPUs, summing to 4.1 min.", "r²SCAN relaxation, 7 runs (spin-polarised): from 9 s (8 atoms, 384 k-points, 6 steps) to 4.4 min (32 atoms, 256 k-points, 5 steps) on 16 vCPUs, summing to 8.1 min.", "r²SCAN single point with band energies (8 atoms, 1,024 k-points, bands at 175 k-points, spin-polarised): 18 s on 16 vCPUs (Intel Xeon).", "Together these used 3.6 vCPU-hours."]}}